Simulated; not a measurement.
{"formula": "Ba3In(BO3)3", "space_group": "R-3", "property": "effective masses", "method": {"name": "r²SCAN without spin–orbit coupling or phonons, as the bare bands' conductivity masses, averaged over each edge's carriers at 300 K", "program": "The DFT code and BoltzTraP2 26.3.1", "known_error": "We have no test on bands as narrow as its holes', whose masses depend strongly on the functional, and whose real carriers often hop as small polarons, while in our tests the electrons' masses of 12 semiconductors were 8% off HSE06's."}, "notes": ["A carrier's mass is the harmonic mean over directions.", "The distance to the next band is the least at one k-point, among the states within 0.1 eV of the edge.", "Coordinates of k are in the reciprocal axes of the conventional cell.", "The remaining notes are on the crystal's structure and ground state.", "The gap in r²SCAN is typically 20 to 30% too narrow, by our tests."], "values": {"electron_mass_mₑ": 0.67, "electron_masses_by_direction_mₑ": {"in the ab plane": 0.75, "along c": 0.56}, "electron_density_of_states_mass_mₑ": 0.66, "effective_density_of_conduction_states_at_300_K_per_cm3": 1.3e+19, "conduction_bottom_at": "Γ", "distance_to_the_next_conduction_band_eV": 1.38, "hole_mass_mₑ": 12, "hole_masses_by_direction_mₑ": {"in the ab plane": 9.9, "along c": 25}, "hole_density_of_states_mass_mₑ": 18, "effective_density_of_valence_states_at_300_K_per_cm3": 1.9e+21, "valence_top_at": "near k = (0.3, 0.7, 0.2)", "distance_to_the_next_valence_band_eV": 0.0}, "structure": {"cell": {"a": 12.781, "c": 9.401}, "sites": [["Ba", "18f", 0.0388, 0.4701, 0.3055], ["In", "3a", 0, 0, 0], ["In", "3b", 0, 0, 0.5], ["B", "18f", 0.0553, 0.1864, 0.235], ["O", "18f", 0.0114, 0.2579, 0.1866], ["O", "18f", 0.032, 0.8834, 0.1451], ["O", "18f", 0.0496, 0.1621, 0.3799]], "relaxed_in": "r²SCAN", "starting_structure": "a calculated one from the Materials Project"}, "ground_state": {"method": "r²SCAN", "program": "dft", "energy_above_hull_meV_per_atom": 0, "magnetic_order": "none"}, "run_times": {"this_property": ["r²SCAN single point with band energies, 5 runs (32 atoms, 3×3×3 k-mesh): from 9 s (bands at 23 k-points) to 38 s (bands at 320 k-points) on 16 vCPUs (AMD EPYC), summing to 2.3 min.", "r²SCAN single point with band energies (32 atoms, 3×3×3 k-mesh, bands at 1 k-point): 13 s on 4 vCPUs (AMD EPYC).", "BoltzTraP2, band interpolation and Boltzmann transport (32 atoms, 7 bands, 442 irreducible k-points): 4 s on 4 vCPUs (AMD EPYC).", "Together these used 38 vCPU-minutes."]}}